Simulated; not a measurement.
{"fragment": "C2", "formula": "C2", "face": "ScSi(010)", "about": "Part of a network of reactions for the thermal atomic layer deposition of ScSi on itself. The slab was cut from the crystal at rev-vdW-DF2's lattice (a = 3.975, b = 9.870, c = 3.658 Å), and is 7.6 Å thick, with its lowest 50% of atoms held and Sc and Si outermost. In rev-vdW-DF2 it had the lowest surface energy of 26 endings of 9 low-index faces that aren't polar, each in its smallest cell, at chemical potentials midway between those of the film's equilibria with its two neighbouring solids. In rev-vdW-DF2's tests of this slab with Cl, CO and an adatom, a finer k-mesh than the energies' moved an energy of adsorption by up to 0.01 eV (0.6%), a wider cell (where the site was the same) by 0.007 eV (0.3%), and more held layers by 0.02 eV (1.1%), where the percentages are of those energies' mean size. Its low work function can bring the program's warning of density in the vacuum, but 7.5 Å more vacuum moved the energies of HN(CH₃)₂, CH₃ and Br by at most 0.001 eV (0.1% of their binding).", "method": "Plane-wave PAW DFT. rev-vdW-DF2 made the structures and vibrations, from starts that learned potentials proposed, and r²SCAN+rVV10, optB88-vdW and RPBE are single points on those structures. optB88-vdW is close kin to rev-vdW-DF2, so their agreement shows little, and RPBE has no dispersion, so it binds large fragments too weakly. A star marks what is adsorbed. Each fragment is alone in its cell on a clean face, where a film that grows is crowded and rough. Energies are electronic, with no zero-point energy unless they say so. The slab is Sc32Si32, with its lowest 32 atoms held, in a cell of 1.16 nm² by 22.5 Å, with a dipole correction. Its k-mesh is 2×2 shifted for structures and 3×3 for energies, which are extrapolated from a Gaussian smearing of 0.2 eV. Each energy had a search for lower electronic states. rev-vdW-DF2's also tested for a magnet, and the other methods have spin only where it found one. Free molecules and solids were relaxed in rev-vdW-DF2 too, in cells and meshes of their own, and each method has one cutoff for them and the slab. Atoms count as bonded within 1.22 times the sum of their covalent radii plus 0.1 Å, and hollows of different stacking aren't told apart. Wavenumbers are with the slab held still, so by the reduced mass the stretch of a bond to one of its atoms is too low, by up to about half where that atom is much the lighter.", "search": "The learned potential PET-MAD relaxed 40 starts, which were made by docking it at random sites. It then tried 16 changes to the lowest. Another learned potential relaxed 48 more starts. DFT relaxed 2 of the proposed structures.", "known_errors": ["Against 9 binding energies of H, O and small molecules on Ru, Rh and Ir, derived from measurements, the mean absolute error was 0.33 eV (29% of the mean size) in rev-vdW-DF2, 0.49 (43%) in r²SCAN+rVV10, 0.33 (29%) in optB88-vdW and 0.29 (25%) in RPBE. In rev-vdW-DF2, all of them were too strong. RPBE's error is mostly that of NH₃ and two alkanes, which it binds too weakly or not at all. In rev-vdW-DF2, 7 differences between them of over 0.2 eV (0.61 on average) were 25% off, and 100% had the right sign. So rev-vdW-DF2 missed our pass mark (0.2 eV and 25%, with differences under 50% off and 85% right in sign). Trends between faces are barely tested. No measured case had a halogen, a precursor or a large ligand, or was on Mo or a compound.", "No measured case had B, Si, P, a bare cluster or a C–C scission, and the error in an energy of formation grows with each atom.", "A random 75 early fragments were searched again, about three times as hard and from another seed. In rev-vdW-DF2 that found a state over 0.1 eV lower (3% of a mean formation energy) in 6 of them, by at most 0.8 eV. The larger ones among them had had about 50 to 65 starts on PET-MAD, where later ones have 112."], "formation_energy_eV": {"reaction": "2 CH4(g) → C2* + 4 H2(g)", "rev-vdW-DF2": 3.18, "r²SCAN+rVV10": 3.5, "optB88-vdW": 3.09, "RPBE": 3.73, "range": "0.64 eV, 19% of their mean size (0.41 eV without RPBE)", "signs": "agree"}, "formation_energy_per_atom_eV": {"rev-vdW-DF2": 1.59, "r²SCAN+rVV10": 1.75, "optB88-vdW": 1.55, "RPBE": 1.87}, "in_rev-vdW-DF2": {"bonded": "C to 2 Sc and 1 Si (×2)", "bonds_to_the_slab_Å": {"C1–Si(s)": [2.01], "C1–Sc(s)": [2.2, 2.71], "C2–Si(s)": [2.01], "C2–Sc(s)": [2.2, 2.71]}, "own_bonds_Å": {"C1–C2": 1.33}, "bader_charge_e": -2.09, "bader_charges_e": {"C1": -1.04, "C2": -1.04}, "work_function_eV": {"clean": 2.93, "with_it": 3.24}, "d_band_centre_of_the_bonded_atoms_when_clean_eV": 1.38, "largest_move_of_a_slab_atom_Å": 0.41, "wavenumbers_cm-1": "149 336 400 422 482 1409", "poses_and_their_eV_above_it_on_the_structures_mesh": [["C to 2 Sc and 1 Si (×2)", 0.0], ["C to 2 Sc; C to 1 Sc", 0.92]], "structure_Å": "C1 0.00 0.00 1.07; C2 -0.12 1.33 1.07; Si(s) -0.06 0.66 -0.83; Sc(s) 2.45 0.67 0.11; Sc(s) 0.15 -1.95 0.07; Sc(s) -2.57 0.66 0.11; Sc(s) -0.27 3.28 0.07"}, "run_times": ["a search for a fragment's poses with the learned potential PET-MAD (66 atoms): 126 s on 16 vCPUs (Intel Xeon).", "relaxations with a learned potential, and not DFT (66 atoms): 4 s on one shared H100.", "rev-vdW-DF2 relaxation of a slab, 3 runs (64 to 66 atoms): 65 to 74 s each on 16 vCPUs (Intel Xeon).", "rev-vdW-DF2 single point on a slab, with a search for lower electronic states, 3 runs (64 to 66 atoms): 38 to 232 s each on 16 vCPUs (AMD EPYC, Intel Xeon).", "r²SCAN+rVV10 single point on a slab, with a search for lower electronic states, 2 runs (64 to 66 atoms): 99 to 267 s each on 16 vCPUs (AMD EPYC, Intel Xeon).", "optB88-vdW single point on a slab, with a search for lower electronic states, 2 runs (64 to 66 atoms): 47 to 66 s each on 16 vCPUs (AMD EPYC).", "RPBE single point on a slab, with a search for lower electronic states, 2 runs (64 to 66 atoms): 30 to 60 s each on 16 vCPUs (AMD EPYC, Intel Xeon).", "rev-vdW-DF2 force constants of an adsorbate by finite differences in the DFT code (66 atoms): 156 s on 16 vCPUs (AMD EPYC)."]}